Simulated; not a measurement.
{"formula": "Cs2MgCd2Se4", "space_group": "C2/m", "property": "relaxed structure and formation energy", "method": {"name": "r²SCAN+rVV10", "program": "dft"}, "notes": ["A learned potential took the relaxation's first steps, and DFT finished it. No distortion of lower symmetry was looked for, except any that an order of spins or orbitals brings, so the crystal may be unstable against one.", "The hull is built from a list of measured and predicted phases of these elements, in the same method. Most of those were relaxed by a learned potential and then loosely by DFT, which in a few left the potential's cell as it was.", "A label such as Se1 counts that element's sites, in the structure's order.", "The formation energy is relative to bcc Cs, hcp Mg, hcp Cd and trigonal Se.", "Our list of phases has no other structure of this formula, so none was compared.", "The gap in r²SCAN+rVV10 is typically 20 to 30% too narrow, by our tests."], "structure": {"cell": {"a": 16.557, "b": 4.16, "c": 8.224, "beta": 106.61}, "sites": [["Cs", "4i", 0.1235, 0, 0.5436], ["Mg", "2a", 0, 0, 0], ["Cd", "4i", 0.3318, 0, 0.0206], ["Se", "4i", 0.2082, 0, 0.1874], ["Se", "4i", 0.4863, 0, 0.2114]], "relaxed_in": "r²SCAN+rVV10", "before_relaxation": {"source": "a calculated one from the Alexandria database", "space_group": "C2/m", "cell": {"a": 17.093, "b": 4.222, "c": 8.318, "beta": 106.53}, "sites": [["Cs", "4i", 0.1236, 0, 0.5403], ["Mg", "2a", 0, 0, 0], ["Cd", "4i", 0.3315, 0, 0.0169], ["Se", "4i", 0.2116, 0, 0.1891], ["Se", "4i", 0.4838, 0, 0.2074]]}}, "values": {"formation_energy_eV_per_atom": -1.166, "energy_above_hull_meV_per_atom": 47, "cohesive_energy_eV_per_atom": 3.04, "band_gap_eV": 2.17, "gap_is_direct": true, "least_direct_gap_eV": 2.17, "density_g_per_cm3": 5.08, "volume_Å3_per_atom": 30.16, "magnetic_order": "none", "dimensions_of_bonding": 3, "is_polar": false, "nearest_neighbours_Å": {"Cd–Se": 2.59, "Mg–Se": 2.76, "Cs–Se": 3.59}, "neighbours": {"Cs": "7 Se at 3.59 to 3.71 Å", "Mg": "6 Se (4 at 2.76 and 2 at 3.35 Å) [MgSe₆ octahedron, uneven bonds, angles 82 to 98°]", "Cd": "4 Se (1 at 2.59, 2 at 2.65 and 1 at 2.77 Å) [CdSe₄ tetrahedron, angles 103 to 116°]", "Se1": "3 Cd (2 at 2.65 and 1 at 2.77 Å), 1 Mg at 3.35 Å and 3 Cs (1 at 3.59 and 2 at 3.67 Å)", "Se2": "1 Cd at 2.59 Å, 2 Mg at 2.76 Å and 4 Cs (2 at 3.66 and 2 at 3.71 Å)"}, "shortest_distances_of_other_pairs_Å": {"Cd–Cd": 3.35, "Mg–Cd": 3.52, "Cs–Cs": 3.95}, "lowest_mixture_of_other_formulas": [{"formula": "Cs2Cd3Se4", "space_group": "Ibam", "share_of_atoms": 0.667, "formation_energy_eV_per_atom": -1.053, "structure_is_by_analogy": true}, {"formula": "Cs2Mg3Se4", "space_group": "Ibam", "share_of_atoms": 0.333, "formation_energy_eV_per_atom": -1.533, "structure_is_by_analogy": true}], "energy_above_that_mixture_meV_per_atom": 47}, "notes_on_the_results": {"notes": ["Through its 6 Se, Mg shares edges with 2 Mg and 4 Cd, and corners with 2 Cd. Through its 4 Se, Cd shares edges with 2 Mg and 2 Cd, and corners with 1 Mg and 2 Cd (Cd–Se–Cd 103°). That count leaves out Cs.", "No moments survive from a start with parallel spins.", "The band gap is direct, at Γ."], "on_the_method": {"known_error": "On compounds with a large volume per atom in our tests, it missed measured formation enthalpies by 0.06 eV per atom and volumes by 1.7% on average. Its competing phases and elements may have used any of our builds. Put on one zero, their energies agreed within 0.13 meV per atom in nine of ten, but about one magnetic run in fifty ended in another state."}}, "run_times": {"relaxation_and_ground_state": ["The learned potential PET-MAD, first guess at the structure, which DFT may not use (9 atoms): 11 s on 4 vCPUs (Intel Xeon).", "r²SCAN+rVV10 single point (9 atoms, 36 k-points, spin-polarised): 18 s on 4 vCPUs (Intel Xeon).", "r²SCAN+rVV10 single point (9 atoms, 160 k-points): 18 s on 16 vCPUs (Intel Xeon).", "r²SCAN+rVV10 relaxation (9 atoms, 36 k-points, 5 steps): 11 s on 16 vCPUs (Intel Xeon).", "r²SCAN+rVV10 single point with band energies (9 atoms, 36 k-points, bands at 85 k-points): 9 s on 16 vCPUs (Intel Xeon).", "r²SCAN+rVV10 single point with band energies (9 atoms, 36 k-points, bands at 13 k-points): 14 s on 4 vCPUs (Intel Xeon).", "Together these used 13 vCPU-minutes."]}}